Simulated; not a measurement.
{"formula": "BaAgInF6", "space_group": "P312", "property": "Seebeck coefficient against doping and temperature", "of": {"carriers": "holes"}, "method": {"name": "Boltzmann equation at a constant relaxation time, on r²SCAN's bands with spin–orbit coupling", "program": "The DFT code and BoltzTraP2 26.3.1", "known_error": "In our only tests with gaps over 1 eV in r²SCAN, on three oxides and TiCoSb, whose gaps reach 2.2 eV, it fell short of all 14 measured coefficients, typically by a third."}, "notes": ["BoltzTraP2 interpolated the bands from 59 k-points that symmetry leaves distinct, and misses further points near the edges by about 1 meV.", "Each mass is that of one parabolic band with as many holes and the same conductivity or Seebeck coefficient.", "The values without an axis are for grains of all orientations side by side.", "While one sign of carrier conducts, the coefficient depends on how the relaxation time changes with energy, and not on its length. The second set of values has scattering in proportion to the density of states, which in doped crystals missed measurements by more, nearly always falling short, and sometimes had the wrong sign.", "Doping only moves the Fermi level in the static crystal's bands, which is crude at 10²¹ per cm³. Phonon drag and polarons are left out, and whether the crystal can be so doped or so heated isn't calculated.", "The remaining notes are on the crystal's structure and ground state.", "r²SCAN puts Cu's and Ag's filled d levels too high, so such a compound's gap is typically 1 to 2 eV too narrow, and can close."], "caution": "Some of these results are doubtful; see the notes after them.", "values": {"net_doping_per_cm3": [1e+18, 1e+19, 1e+20, 1e+21], "seebeck_coefficient_microvolt_per_K": {"300 K": [835, 637, 438, 240], "600 K": [865, 667, 468, 268], "900 K": [871, 672, 474, 272]}, "seebeck_coefficient_with_scattering_by_density_of_states_microvolt_per_K": {"300 K": [811, 613, 414, 219], "600 K": [860, 661, 463, 263], "900 K": [870, 672, 473, 272]}, "seebeck_coefficient_by_axis_microvolt_per_K": {"a": {"300 K": [842, 644, 445, 246], "600 K": [869, 671, 472, 272], "900 K": [873, 675, 476, 275]}, "c": {"300 K": [815, 616, 418, 218], "600 K": [850, 652, 453, 253], "900 K": [860, 662, 463, 262]}}, "conductivity_over_relaxation_time_1e18_per_ohm_m_s": {"300 K": [0.00029, 0.0029, 0.029, 0.27], "600 K": [0.00016, 0.0016, 0.016, 0.15], "900 K": [0.00011, 0.0011, 0.011, 0.11]}, "conductivity_over_relaxation_time_by_axis_1e18_per_ohm_m_s": {"a": {"300 K": [0.00033, 0.0033, 0.033, 0.31], "600 K": [0.00019, 0.0019, 0.019, 0.18], "900 K": [0.00013, 0.0013, 0.013, 0.13]}, "c": {"300 K": [0.00021, 0.0021, 0.021, 0.19], "600 K": [0.0001, 0.001, 0.01, 0.095], "900 K": [6.6e-05, 0.00066, 0.0066, 0.063]}}, "fermi_level_below_the_valence_band_top_eV": {"300 K": [-0.22, -0.16, -0.1, -0.04], "600 K": [-0.47, -0.35, -0.23, -0.11], "900 K": [-0.73, -0.55, -0.37, -0.19]}, "conductivity_mass_in_electron_masses": {"300 K": [96, 96, 96, 100], "600 K": [180, 180, 180, 180], "900 K": [250, 250, 250, 260]}, "seebeck_mass_in_electron_masses": {"300 K": [14, 14, 14, 13], "600 K": [8.9, 8.9, 8.9, 8.5], "900 K": [6.2, 6.2, 6.2, 5.9]}, "highest_power_factor_over_relaxation_time_1e10_W_per_m_K2_s": {"300 K": 1.6, "600 K": 1.1, "900 K": 0.8}, "doping_at_that_power_factor_per_cm3": {"300 K": 1e+21, "600 K": 1e+21, "900 K": 1e+21}, "seebeck_coefficient_at_that_power_factor_microvolt_per_K": {"300 K": 240, "600 K": 268, "900 K": 272}, "gap_of_these_bands_eV": 2.81}, "structure": {"cell": {"a": 5.957, "c": 5.416}, "sites": [["Ag", "1a", 0, 0, 0], ["Ba", "1d", "1/3", "2/3", 0.5], ["In", "1e", "2/3", "1/3", 0], ["F", "6l", 0.3793, 0.0431, 0.7828]], "relaxed_in": "r²SCAN", "starting_structure": "a calculated one from the Alexandria database"}, "ground_state": {"method": "r²SCAN", "program": "dft", "energy_above_hull_meV_per_atom": 64, "magnetic_order": "none"}, "notes_on_the_results": {"notes": ["The holes are so heavy that they may hop rather than move in bands, which the calculation assumes.", "The bands have a gap of 2.81 eV, against a gap of 2.90 eV without spin–orbit coupling.", "Within 0.3 eV of their top, the valence bands have maxima at a point near k = (0.67, −0.33, 0.15) (2 valleys, in one spin–orbit branch), at A (one valley, 0.01 eV lower) and at A (one valley, 0.06 eV lower). Here k is in the reciprocal axes of the conventional cell. Valleys with a barrier of under 15 meV between them count as one. Where the coupling parts the spins, a valley that is named for a point may lie beside it.", "The highest power factor is sought among the dopings of 10¹⁷ to 10²¹ per cm³ that give the coefficient the carriers' own sign, and leave the Fermi level within 0.5 eV of the gap. At 300, 600 and 900 K it is still rising at one of those limits."]}, "run_times": {"this_property": ["r²SCAN+SOC single point with band energies, 2 runs (9 atoms, 80 k-points): 13 s (bands at 44 k-points) and 14 s (bands at 55 k-points) on 16 vCPUs (AMD EPYC).", "BoltzTraP2, band interpolation and Boltzmann transport (9 atoms, 12 bands, 59 irreducible k-points): 5 s on 4 vCPUs (AMD EPYC).", "BoltzTraP2, band interpolation and search for valleys (9 atoms, 12 bands, 59 irreducible k-points): 3 s on 4 vCPUs (AMD EPYC).", "Together these used 7.7 vCPU-minutes."]}}